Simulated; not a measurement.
{"formula": "C15H12BrNO", "space_group": "P2_1", "property": "orbital make-up of the electronic states", "method": {"name": "r²SCAN+rVV10, with Löwdin's projections of the states", "program": "our DFT code", "known_error": "In our tests on 61 crystals, our DFT code and VASP agreed within 0.05 eV on a centre and 1 point on a share nine times in ten, but another choice of orbitals often changes a share by 10 to 60% of itself, and typically moves a centre by 0.1 eV, or by 0.3 for an early metal's d and 0.7 for a metal's p."}, "notes": ["Our DFT code projects the states on free atoms' orbitals, made orthogonal by Löwdin's method, and our own script averages over energy, so counts and shares are approximate.", "A shell's centre is the mean energy of the middle 80% of its filled states, over all its element's atoms, and its marks are the means around their 10% and 90% points. Its count includes its share of the bonds, so a formally empty shell has one too.", "What a shell has below the lowest energy that is counted, as in the 2s bands of N, O and F, is left out, so its count can be short.", "Energies are from the valence-band top, and states are counted down to −12 eV. A shell may have gaps between its marks, so its centre is a mean and needn't be a level. Weight in a distant band can pull a mark far out, and the centre too.", "The shares of the highest filled and the lowest empty state are means over any states that are degenerate with them. Those within 0.3 eV can differ, since a flatter band nearby can outweigh that state.", "The rest of the states lies in shells that aren't named, such as most elements' outer s, or in no orbital, as between the atoms.", "These states are calculated without spin–orbit coupling, which would split Br 4p.", "The remaining notes are on the crystal's structure and ground state.", "In a crystal of molecules, the gap in r²SCAN+rVV10 was typically 35 to 45% narrower than by G₀W₀ in our tests."], "values": {"filled_shells": {"C 2p": {"electrons_per_atom": 2.7, "centre_eV": -5.17, "lower_mark_eV": -9.6, "upper_mark_eV": -1.4}, "H 1s": {"electrons_per_atom": 0.7, "centre_eV": -6.43, "lower_mark_eV": -9.9, "upper_mark_eV": -3.6}, "O 2p": {"electrons_per_atom": 4.6, "centre_eV": -3.37, "lower_mark_eV": -7.0, "upper_mark_eV": -0.9}, "N 2p": {"electrons_per_atom": 4.1, "centre_eV": -5.66, "lower_mark_eV": -9.5, "upper_mark_eV": -0.5}, "Br 4p": {"electrons_per_atom": 5.0, "centre_eV": -3.16, "lower_mark_eV": -6.3, "upper_mark_eV": -1.7}}, "shares_within_0.3_eV_of_the_valence_band_top_percent": {"C 2p": 62, "N 2p": 30, "O 2p": 6, "the rest": 1}, "shares_within_0.3_eV_of_the_conduction_band_bottom_percent": {"C 2p": 82, "O 2p": 11, "N 2p": 3, "the rest": 3}, "shares_of_the_highest_filled_state_percent": {"C 2p": 65, "N 2p": 30, "O 2p": 4, "the rest": 1}, "shares_of_the_lowest_empty_state_percent": {"C 2p": 85, "O 2p": 8, "N 2p": 2, "Br 4p": 1, "the rest": 3}}, "structure": {"cell": {"a": 7.914, "b": 4.598, "c": 16.67, "beta": 96.99}, "sites": [["C", "2a", 0.0701, 0, 0.2658], ["C", "2a", 0.0663, 0.0706, 0.5892], ["C", "2a", 0.0699, 0.5406, 0.136], ["C", "2a", 0.0811, 0.2228, 0.3296], ["C", "2a", 0.076, 0.8451, 0.6468], ["C", "2a", 0.0842, 0.3328, 0.077], ["C", "2a", 0.2096, 0.8629, 0.2465], ["C", "2a", 0.2093, 0.1828, 0.5616], ["C", "2a", 0.2153, 0.6454, 0.1839], ["C", "2a", 0.2387, 0.739, 0.6758], ["C", "2a", 0.2425, 0.2222, 0.064], ["C", "2a", 0.3747, 0.5333, 0.1711], ["C", "2a", 0.3719, 0.0757, 0.5915], ["C", "2a", 0.3834, 0.8498, 0.6489], ["C", "2a", 0.3853, 0.3247, 0.1121], ["H", "2a", 0.0287, 0.7515, 0.9595], ["H", "2a", 0.0576, 0.6588, 0.4332], ["H", "2a", 0.0553, 0.1199, 0.8547], ["H", "2a", 0.0536, 0.4501, 0.7664], ["H", "2a", 0.1992, 0.3549, 0.517], ["H", "2a", 0.2536, 0.5623, 0.7189], ["H", "2a", 0.2548, 0.0586, 0.0184], ["H", "2a", 0.331, 0.9189, 0.2808], ["H", "2a", 0.3709, 0.6119, 0.4095], ["H", "2a", 0.4885, 0.6095, 0.2077], ["H", "2a", 0.5083, 0.7651, 0.6706], ["H", "2a", 0.4928, 0.8721, 0.4671], ["O", "2a", 0.2226, 0.3035, 0.3627], ["N", "2a", 0.4858, 0.6817, 0.4363], ["Br", "2a", 0.3973, 0.6711, 0.9034]], "relaxed_in": "r²SCAN+rVV10", "starting_structure": "a measured one from the Crystallography Open Database"}, "ground_state": {"method": "r²SCAN+rVV10", "program": "our DFT code", "energy_above_hull_meV_per_atom": 232, "magnetic_order": "none"}, "run_times": {"this_property": ["Our DFT code, r²SCAN+rVV10 single point with density of states (60 atoms, 72 k-points, 336-point k-mesh for the density of states): 5.5 min on 16 vCPUs (Intel Xeon)."]}}